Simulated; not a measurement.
{"formula": "CuBr", "space_group": "F-43m", "property": "the elastic constants, and the bulk, shear and Young's moduli", "method": {"name": "small strains, starting from the crystal as relaxed in vdW-DF-cx", "program": "VASP 6.6.1", "run_in": "vdW-DF-cx", "as_run": ["VASP strained the relaxed crystal, in vdW-DF-cx."], "in_general": "The cell is strained slightly along each independent direction, its atoms are relaxed, and the elastic constants are read from the stresses, in the ground state's own method and magnetic order. The moduli are Hill's means for a dense polycrystal at 0 K. They say how a perfect crystal gives at first, and nothing of when it yields or breaks. Our DFT code, VASP or ABINIT gives the forces and stresses, and our own scripts fit the constants to them. Outside our DFT code they also relax the atoms, and they correct VASP's stress for its cutoff."}, "notes": ["VASP strained the relaxed crystal, in vdW-DF-cx."], "values": {"bulk_modulus_in_GPa": 51, "shear_modulus_in_GPa": 10, "Young's_modulus_in_GPa": 29}, "structure": {"cell": {"a": 5.627}, "sites": [["Cu", "4a", 0, 0, 0], ["Br", "4c", 0.25, 0.25, 0.25]], "relaxed_in": "vdW-DF-cx", "starting_structure": "a measured one from the Crystallography Open Database"}, "notes_on_the_results": {"notes": ["Elastic constants in GPa (atoms relaxed under strains of about 1%): C₁₁ = 58.6, C₁₂ = 47.8, C₄₄ = 16.2.", "A polycrystal, by Hill's mean: bulk modulus 51.4 GPa, shear modulus 10.5 GPa, Young's modulus 29.4 GPa, Poisson's ratio 0.40."]}, "run_times": {"this_calculation": ["The learned potential PET-OMat, finite-difference Hessian to precondition DFT's relaxation, 2 runs (2 atoms): 8 s each on 4 vCPUs (AMD EPYC).", "VASP, vdW-DF-cx relaxation in a fixed cell for the elastic constants, 2 runs (2 atoms, 21×21×21 k-mesh, 2 steps): 3.9 to 4.9 min each on 16 vCPUs.", "Together these used 2.4 vCPU-hours."]}}